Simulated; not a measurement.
{"series": "The ions of SiMe₄₋ₙ(NMe2)ₙ, in the gas", "what_changes": "the number of Me ligands that NMe2 replaces, n", "about": "These values are gathered from the members' own records, and the series may have further members that aren't given here. A pair of members is compared in the methods that have both. The methods disagree on it if two put it in opposite orders, each by more than any stated margin, and it's otherwise too close to tell if one is within that margin. Signs are counted likewise. A percentage is null where the mean size is within the margin. Agreement between methods doesn't show that they're right.", "quantities": [{"quantity": "the vertical ionisation energy, in eV", "methods_and_checks": ["Single points in PySCF, in a triple-zeta basis with diffuse functions (quadruple zeta for CCSD(T)), on ωB97X-D3(BJ) structures, with a shared spin–orbit shift and, unless the value is vertical, zero-point energy. A member may never have been made. The check that follows covers only the members that are marked as within it. On 58 measured vertical ionisation energies of main-group molecules (all closed-shell, and mostly halides, hydrides and organics), ωB97M-V is off by a mean of 0.14 eV (1.3%), which passes the limit of 3% that was set beforehand, as do its trends."], "members": [{"member": "SiMe4", "ωB97M-V": 10.4, "PBE0-D3(BJ)": 10.12, "r²SCAN-D4": 9.9, "B2GP-PLYP-D3(BJ)": 10.42, "CCSD(T)": 10.64}, {"member": "SiMe3(NMe2)", "ωB97M-V": 8.06, "PBE0-D3(BJ)": 7.85, "r²SCAN-D4": 7.72, "B2GP-PLYP-D3(BJ)": 8.05, "CCSD(T)": 8.16}, {"member": "SiMe2(NMe2)2", "ωB97M-V": 7.98, "PBE0-D3(BJ)": 7.57, "r²SCAN-D4": 7.3, "B2GP-PLYP-D3(BJ)": 7.97, "CCSD(T)": 8.07}, {"member": "SiMe(NMe2)3", "ωB97M-V": 7.97, "PBE0-D3(BJ)": 7.46, "r²SCAN-D4": 7.14, "B2GP-PLYP-D3(BJ)": 7.66}, {"member": "Si(NMe2)4", "ωB97M-V": 7.78, "PBE0-D3(BJ)": 7.23, "r²SCAN-D4": 6.87, "B2GP-PLYP-D3(BJ)": 7.41}], "agreement": {"margin": 0.05, "all methods": {"on_each_member's_sign": {"agree": 5, "disagree": 0}, "on_each_pair's_order": {"agree": 9, "disagree": 0, "too_close_to_tell": 1}}, "PBE0-D3(BJ) against ωB97M-V": {"on_each_member's_sign": {"agree": 5, "disagree": 0}, "on_each_pair's_order": {"agree": 9, "disagree": 0, "too_close_to_tell": 1}, "mean_difference": -0.392, "mean_absolute_difference_as_percent_of_the_mean_size": 4.6, "mean_absolute_difference_in_changes_between_members_as_percent_of_their_mean_size": 17.1}, "r²SCAN-D4 against ωB97M-V": {"on_each_member's_sign": {"agree": 5, "disagree": 0}, "on_each_pair's_order": {"agree": 9, "disagree": 0, "too_close_to_tell": 1}, "mean_difference": -0.652, "mean_absolute_difference_as_percent_of_the_mean_size": 7.7, "mean_absolute_difference_in_changes_between_members_as_percent_of_their_mean_size": 27.6}, "B2GP-PLYP-D3(BJ) against ωB97M-V": {"on_each_member's_sign": {"agree": 5, "disagree": 0}, "on_each_pair's_order": {"agree": 9, "disagree": 0, "too_close_to_tell": 1}, "mean_difference": -0.136, "mean_absolute_difference_as_percent_of_the_mean_size": 1.7, "mean_absolute_difference_in_changes_between_members_as_percent_of_their_mean_size": 20.3}, "CCSD(T) against ωB97M-V": {"on_each_member's_sign": {"agree": 3, "disagree": 0}, "on_each_pair's_order": {"agree": 3, "disagree": 0}, "mean_difference": 0.143, "mean_absolute_difference_as_percent_of_the_mean_size": 1.6, "mean_absolute_difference_in_changes_between_members_as_percent_of_their_mean_size": 6.2}}}, {"quantity": "the adiabatic ionisation energy, in eV", "methods_and_checks": ["Single points in PySCF, in a triple-zeta basis with diffuse functions (quadruple zeta for CCSD(T)), on ωB97X-D3(BJ) structures, with a shared spin–orbit shift and, unless the value is vertical, zero-point energy. A member may never have been made. Each ion has the lowest form that any start reached. Other isomers weren't searched for, and may lie lower. The check that follows covers only the members that are marked as within it. On 34 measured adiabatic ionisation energies of main-group molecules (mostly small hydrides, halides and alkyls, and none of Ga, In, Sn or Zn), ωB97M-V is off by a mean of 0.16 eV (1.6%), which passes the limit of 3% that was set beforehand, as do its trends."], "members": [{"member": "SiMe4", "ωB97M-V": 9.32, "PBE0-D3(BJ)": 9.18, "r²SCAN-D4": 9.07, "B2GP-PLYP-D3(BJ)": 9.29, "CCSD(T)": 9.43}, {"member": "SiMe3(NMe2)", "ωB97M-V": 7.52, "PBE0-D3(BJ)": 7.34, "r²SCAN-D4": 7.24, "B2GP-PLYP-D3(BJ)": 7.51, "CCSD(T)": 7.63}, {"member": "SiMe2(NMe2)2", "ωB97M-V": 7.32, "PBE0-D3(BJ)": 7.01, "r²SCAN-D4": 6.81, "B2GP-PLYP-D3(BJ)": 7.18, "CCSD(T)": 7.35}, {"member": "SiMe(NMe2)3", "ωB97M-V": 7.29, "PBE0-D3(BJ)": 6.97, "r²SCAN-D4": 6.76, "B2GP-PLYP-D3(BJ)": 7.13}, {"member": "Si(NMe2)4", "ωB97M-V": 7.28, "PBE0-D3(BJ)": 6.97, "r²SCAN-D4": 6.76, "B2GP-PLYP-D3(BJ)": 7.11}], "agreement": {"margin": 0.05, "all methods": {"on_each_member's_sign": {"agree": 5, "disagree": 0}, "on_each_pair's_order": {"agree": 7, "disagree": 0, "too_close_to_tell": 3}}, "PBE0-D3(BJ) against ωB97M-V": {"on_each_member's_sign": {"agree": 5, "disagree": 0}, "on_each_pair's_order": {"agree": 7, "disagree": 0, "too_close_to_tell": 3}, "mean_difference": -0.252, "mean_absolute_difference_as_percent_of_the_mean_size": 3.3, "mean_absolute_difference_in_changes_between_members_as_percent_of_their_mean_size": 11.4}, "r²SCAN-D4 against ωB97M-V": {"on_each_member's_sign": {"agree": 5, "disagree": 0}, "on_each_pair's_order": {"agree": 7, "disagree": 0, "too_close_to_tell": 3}, "mean_difference": -0.418, "mean_absolute_difference_as_percent_of_the_mean_size": 5.4, "mean_absolute_difference_in_changes_between_members_as_percent_of_their_mean_size": 18.6}, "B2GP-PLYP-D3(BJ) against ωB97M-V": {"on_each_member's_sign": {"agree": 5, "disagree": 0}, "on_each_pair's_order": {"agree": 7, "disagree": 0, "too_close_to_tell": 3}, "mean_difference": -0.102, "mean_absolute_difference_as_percent_of_the_mean_size": 1.3, "mean_absolute_difference_in_changes_between_members_as_percent_of_their_mean_size": 10.4}, "CCSD(T) against ωB97M-V": {"on_each_member's_sign": {"agree": 3, "disagree": 0}, "on_each_pair's_order": {"agree": 3, "disagree": 0}, "mean_difference": 0.0833, "mean_absolute_difference_as_percent_of_the_mean_size": 1.0, "mean_absolute_difference_in_changes_between_members_as_percent_of_their_mean_size": 4.0}}}, {"quantity": "the peak of the total cross section for ionisation by electrons, in Å²", "methods_and_checks": ["The binary-encounter-Bethe (BEB) model, on PySCF's Hartree–Fock orbitals with its threshold moved to DFT's ionisation energy, or on G₀W₀'s levels from ωB97X-D3(BJ). Both have core potentials beyond Ne. On 13 measured peak cross sections of main-group molecules (etchants, CO2 and halides of Si, Ga, Ge and Sn), BEB on Hartree–Fock's levels is off by a mean of 1.54 Å² (20.6%), and it misses the limits that were set beforehand (20% in values, 50% in their differences, and 85% of those with the right sign). On those 13, BEB on G₀W₀'s levels is off by 22.7%, and misses the limits too. On 7 more (alcohols, oxides of nitrogen and C2H2), which are too few to judge, the two are off by 12.5% and 20.6%, or 16.1% and 19.5% with a rough value for SiMe4."], "members": [{"member": "SiMe4", "BEB on Hartree–Fock's levels": 15.5, "BEB on G₀W₀'s levels": 16.5}, {"member": "SiMe3(NMe2)", "BEB on Hartree–Fock's levels": 19.7, "BEB on G₀W₀'s levels": 21.8}, {"member": "SiMe2(NMe2)2", "BEB on Hartree–Fock's levels": 24.3, "BEB on G₀W₀'s levels": 27.3}, {"member": "SiMe(NMe2)3", "BEB on Hartree–Fock's levels": 28.8, "BEB on G₀W₀'s levels": 32.7}, {"member": "Si(NMe2)4", "BEB on Hartree–Fock's levels": 33.5, "BEB on G₀W₀'s levels": 38.3}], "agreement": {"BEB on G₀W₀'s levels against BEB on Hartree–Fock's levels": {"on_each_member's_sign": {"agree": 5, "disagree": 0}, "on_each_pair's_order": {"agree": 10, "disagree": 0}, "mean_difference": 2.96, "mean_absolute_difference_as_percent_of_the_mean_size": 12.2, "mean_absolute_difference_in_changes_between_members_as_percent_of_their_mean_size": 20.8}}}, {"quantity": "the mean static electronic polarisability, in Å³", "methods_and_checks": ["ωB97M-V without its VV10 term, in PySCF, with all electrons in x2c-TZVPPall and diffuse functions. The polarisability is the electronic part alone, from the dipole in small static fields. The check that follows covers only the members that are marked as within it. On 16 measured polarisabilities (of hydrides, halides, three metallocenes and OsO4), ωB97M-V is off by a mean of 0.31 Å³ (3.6%), which passes the limit of 6% that was set beforehand, as do its trends."], "members": [{"member": "SiMe4", "ωB97M-V": 11.6}, {"member": "SiMe3(NMe2)", "ωB97M-V": 14.6}, {"member": "SiMe2(NMe2)2", "ωB97M-V": 17.6}, {"member": "SiMe(NMe2)3", "ωB97M-V": 20.6}, {"member": "Si(NMe2)4", "ωB97M-V": 23.6}]}]}